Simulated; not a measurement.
{"formula": "PdAsSe4", "space_group": "P2/m", "property": "relaxed structure and formation energy", "method": {"name": "r²SCAN+rVV10", "program": "dft", "known_error": "On layered crystals in our tests, it missed measured formation enthalpies by 0.08 eV per atom and volumes by 1.9% on average. Its competing phases and elements may have used any of our builds. Put on one zero, their energies agreed within 0.13 meV per atom in nine of ten, but about one magnetic run in fifty ended in another state."}, "notes": ["A learned potential took the relaxation's first steps, and DFT finished it. No distortion of lower symmetry was looked for, except any that an order of spins or orbitals brings, so the crystal may be unstable against one.", "The hull is built from a list of measured and predicted phases of these elements, in the same method. Most of those were relaxed by a learned potential and then loosely by DFT, which in a few left the potential's cell as it was.", "In our tests the cohesive energies of 22 transition metals missed by 0.4 eV per atom on average, and a compound carries its elements' errors in proportion.", "The states at the Fermi level are averaged over about 0.1 eV.", "A label such as Se1 counts that element's sites, in the structure's order.", "The formation energy is relative to fcc Pd (ferromagnetic in r²SCAN+rVV10, unlike the real metal; the moments lower that metal by about 10 meV per Pd atom), grey As and trigonal Se.", "Our list of phases has no other structure of this formula, so none was compared."], "values": {"formation_energy_eV_per_atom": -0.164, "energy_above_hull_meV_per_atom": 54, "cohesive_energy_eV_per_atom": 3.22, "band_gap_eV": 0.0, "states_at_fermi_level_per_eV_per_atom": 0.43, "unenhanced_sommerfeld_coefficient_mJ_per_K2_per_mol_of_atoms": 1.01, "density_g_per_cm3": 6.24, "volume_Å3_per_atom": 22.04, "magnetic_order": "none", "dimensions_of_bonding": 2, "is_polar": false, "nearest_neighbours_Å": {"Pd–Se": 2.52, "As–Se": 2.56}, "neighbours": {"Pd": "6 Se at 2.52 Å [PdSe₆ octahedron]", "As": "6 Se (2 at 2.56 and 4 at 2.59 Å) [AsSe₆ octahedron]", "Se1": "1 Pd at 2.52 Å and 2 As at 2.59 Å", "Se2": "2 Pd at 2.52 Å and 1 As at 2.56 Å"}, "shortest_distances_of_other_pairs_Å": {"Pd–Pd": 3.62}, "lowest_mixture_of_other_formulas": [{"formula": "PdSe2", "space_group": "P-3m1", "share_of_atoms": 0.5, "formation_energy_eV_per_atom": -0.323, "structure_is_by_analogy": true}, {"formula": "As2Se3", "space_group": "P2_1/c", "share_of_atoms": 0.417, "formation_energy_eV_per_atom": -0.137, "structure_is_from": "the Materials Project"}, {"formula": "Se", "share_of_atoms": 0.083}], "energy_above_that_mixture_meV_per_atom": 54}, "structure": {"cell": {"a": 6.233, "b": 3.616, "c": 6.227, "beta": 109.54}, "sites": [["Pd", "1a", 0, 0, 0], ["As", "1e", 0.5, 0.5, 0], ["Se", "2m", 0.2382, 0, 0.7439], ["Se", "2n", 0.2422, 0.5, 0.2457]], "relaxed_in": "r²SCAN+rVV10", "before_relaxation": {"source": "a calculated one from the Alexandria database", "space_group": "P2/m", "cell": {"a": 6.309, "b": 3.673, "c": 6.489, "beta": 109.09}, "sites": [["Pd", "1a", 0, 0, 0], ["As", "1e", 0.5, 0.5, 0], ["Se", "2m", 0.2397, 0, 0.7533], ["Se", "2n", 0.2368, 0.5, 0.2357]]}}, "notes_on_the_results": {"notes": ["Through its 6 Se, Pd shares edges with 2 Pd and 4 As. Through its 6 Se, As shares edges with 4 Pd and 2 As.", "The strongest bonds, judged by their lengths, form layers, and the shortest contact between those is Se–Se at 3.47 Å.", "The PdSe₂ in the mixture lies 9 meV per atom below a measured form, which is in space group Pbca (COD 1539273).", "No lower state came from starting with parallel or opposed spins. The first, coarse run had moments, which died in the relaxation."]}, "run_times": {"relaxation_and_ground_state": ["The learned potential PET-MAD, first guess at the structure, which DFT may not use (6 atoms): 20 s on 4 vCPUs (AMD EPYC).", "r²SCAN+rVV10 single point, 9 runs (6 atoms): from 9 s (60 k-points, spin-polarised) to 18 s (240 k-points, spin-polarised, light settings) on 4 vCPUs (AMD EPYC), summing to 1.9 min.", "r²SCAN+rVV10 single point, 4 runs (12 atoms, spin-polarised, light settings): from 8 s (120 k-points) to 10 s (128 k-points) on 16 vCPUs (AMD EPYC), summing to 36 s.", "r²SCAN+rVV10 relaxation, 3 runs (6 atoms): from 26 s to 30 s (both of those: 250 k-points, spin-polarised, 10 steps) on 16 vCPUs (AMD EPYC), summing to 82 s.", "r²SCAN+rVV10 single point with band energies (6 atoms, 336 k-points, bands at 446 k-points): 12 s on 16 vCPUs (AMD EPYC).", "Together these used 44 vCPU-minutes."]}}